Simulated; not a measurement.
{"formula": "HoFe2B2", "space_group": "I4/mmm", "property": "electric field gradients and quadrupole couplings", "method": {"name": "r²SCAN", "program": "our DFT code", "known_error": "In our tests on 74 crystals, none a known magnet or with a U, 83 quadrupole couplings lay typically 10% from the measured ones, but small ones can be far off, and in four salts with nearly degenerate d orbitals Fe's Mössbauer splittings were mostly 1.6 to 3 times too large."}, "notes": ["The gradients are for atoms at rest. Vzz is the tensor's principal value of largest size. A coupling is the size of eQVzz/h, for the isotope's tabulated quadrupole moment Q (Stone, IAEA, INDC(NDS)-0833, 2021).", "The gradients are those of the magnetic state, whose order, uneven filling of the orbitals or slight distortion can give a site a gradient or an asymmetry that the structure's symmetry forbids. Where it makes a site's atoms differ, the largest is given. An NQR line leaves out the hyperfine field of that order, which would split it.", "In our tests on five metals of lanthanides with 4f in the core, each relaxed in both codes, our DFT code's and VASP's gradients at atoms other than the lanthanide and Pt differed by up to a quarter, and small ones and their asymmetries by more.", "Any hyperfine field from the 4f moments of Ho is left out.", "The remaining notes are on the crystal's structure and ground state.", "Ho is calculated as trivalent, with its 4f electrons held in the core, so their moment and levels are left out. Its PAW file is pslibrary's, regenerated with an added f projector that was set by agreement with VASP.", "r²SCAN puts the magnetic metals Cr, Fe and Co too low in energy beside many of their compounds, so one that has been made can seem unstable, most of all where that element is among its competing phases.", "r²SCAN can give a metal moments that are too large, or that the real one lacks, and can choose the wrong order."], "caution": "Some of these results are doubtful; see the notes after them.", "values": {"sites": {"Ho": {"Vzz_1e21_V_per_m2": null}, "Fe": {"Vzz_1e21_V_per_m2": -1.23, "asymmetry": 0.0}, "B": {"Vzz_1e21_V_per_m2": 0.63, "asymmetry": 0.0, "Vzz_axis": "along c (towards a neighbouring B)", "isotope": "11B", "quadrupole_coupling_size_MHz": 0.619, "highest_NQR_line_MHz": 0.309}}}, "structure": {"cell": {"a": 3.457, "c": 9.667}, "sites": [["Ho", "2a", 0, 0, 0], ["Fe", "4d", 0, 0.5, 0.25], ["B", "4e", 0, 0, 0.3775]], "relaxed_in": "r²SCAN", "starting_structure": "a calculated one from the Materials Project"}, "ground_state": {"method": "r²SCAN", "program": "our DFT code", "energy_above_hull_meV_per_atom": 48, "magnetic_order_without_4f_moments": "ferromagnetic"}, "notes_on_the_results": {"notes": ["In 10²¹ V/m², Vzz comes out as −14.4 (asymmetry 0.00) at Ho. That isn't given as a value, since the 4f electrons are frozen as a round shell, which leaves out their own gradient.", "By Löwdin's projections, B's p orbital along the axis of Vzz holds 0.84 electrons, and the two across it 0.94 each on average. These counts move charge from anions to cations, so they compare only between sites with like neighbours, and to about 0.03 electron. In our tests an imbalance of under 0.2 electron followed the gradient poorly.", "At Fe, a coarser mesh of k-points may change the gradient by up to a quarter, or by 0.04 × 10²¹ V/m² where it is small."]}, "run_times": {"this_property": ["Our DFT code, r²SCAN single point with electric field gradients (5 atoms, 6,912 k-points, spin-polarised): 54 s on 16 vCPUs (Intel Xeon).", "Our DFT code, r²SCAN single point with electric field gradients (5 atoms, 3,200 k-points, spin-polarised): 40 s on 4 vCPUs (AMD EPYC).", "Our DFT code, r²SCAN single point (5 atoms, 1,568 k-points, spin-polarised): 29 s on 4 vCPUs (AMD EPYC).", "Together these used 19 vCPU-minutes."]}}